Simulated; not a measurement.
{"series": "Loss of CF3 from Hf(CF3)Z3 as a radical, in the gas", "what_changes": "the ligand Z, which stays", "about": "These values are gathered from the members' own records, and the series may have further members that aren't given here. A pair of members is compared in the methods that have both. The methods disagree on it if two put it in opposite orders, each by more than any stated margin, and it's otherwise too close to tell if one is within that margin. Signs are counted likewise. A percentage is null where the mean size is within the margin. Agreement between methods doesn't show that they're right.", "quantities": [{"quantity": "the reaction's enthalpy at 298 K, in kJ/mol", "methods_and_checks": ["Single points, in Gaussian bases, on PBE0-D3(BJ) structures, with shared vibrational and spin–orbit terms. CCSD(T) is in a triple-zeta basis, with MP2's correction to quadruple zeta. A member may never have been made. The check that follows covers only the members that are marked as within it. On 30 measured transition metals' bond enthalpies (nearly all to F, Cl or methyl, and none of them to Zr or Hf), ωB97M-V is off by a mean of 18 kJ/mol (4.8%), and passes the marks that were set beforehand."], "members": [{"member": "Hf(CF3)Cl3 (Z = Cl)", "ωB97M-V": 303.2, "PBE0-D3(BJ)": 282.0, "r²SCAN-D4": 279.9, "ωB97M(2)": 300.1, "CCSD(T)": 297.4}, {"member": "Hf(CF3)(NMe2)3 (Z = NMe2, dimethylamido)", "ωB97M-V": 370.7, "PBE0-D3(BJ)": 337.5, "r²SCAN-D4": 333.6, "ωB97M(2)": 365.8, "CCSD(T)": 360.7}, {"member": "Hf(CF3)(OMe)3 (Z = OMe, methoxo)", "ωB97M-V": 342.4, "PBE0-D3(BJ)": 313.6, "r²SCAN-D4": 308.5, "ωB97M(2)": 335.6, "CCSD(T)": 334.3}], "agreement": {"margin": 4.0, "all methods": {"on_each_member's_sign": {"agree": 3, "disagree": 0}, "on_each_pair's_order": {"agree": 3, "disagree": 0}}, "PBE0-D3(BJ) against ωB97M-V": {"on_each_member's_sign": {"agree": 3, "disagree": 0}, "on_each_pair's_order": {"agree": 3, "disagree": 0}, "mean_difference": -27.7, "mean_absolute_difference_as_percent_of_the_mean_size": 8.2, "mean_absolute_difference_in_changes_between_members_as_percent_of_their_mean_size": 17.8}, "r²SCAN-D4 against ωB97M-V": {"on_each_member's_sign": {"agree": 3, "disagree": 0}, "on_each_pair's_order": {"agree": 3, "disagree": 0}, "mean_difference": -31.4, "mean_absolute_difference_as_percent_of_the_mean_size": 9.3, "mean_absolute_difference_in_changes_between_members_as_percent_of_their_mean_size": 20.4}, "ωB97M(2) against ωB97M-V": {"on_each_member's_sign": {"agree": 3, "disagree": 0}, "on_each_pair's_order": {"agree": 3, "disagree": 0}, "mean_difference": -4.93, "mean_absolute_difference_as_percent_of_the_mean_size": 1.5, "mean_absolute_difference_in_changes_between_members_as_percent_of_their_mean_size": 5.5}, "CCSD(T) against ωB97M-V": {"on_each_member's_sign": {"agree": 3, "disagree": 0}, "on_each_pair's_order": {"agree": 3, "disagree": 0}, "mean_difference": -7.97, "mean_absolute_difference_as_percent_of_the_mean_size": 2.4, "mean_absolute_difference_in_changes_between_members_as_percent_of_their_mean_size": 6.2}}}, {"quantity": "the length of the bond that breaks, in Å", "methods_and_checks": ["Relaxed in PBE0-D3(BJ), in the DFT code. On 33 measured gas-phase bond lengths, PBE0-D3(BJ) is off by a mean of 0.009 Å (0.5%), and passes the marks that were set beforehand."], "members": [{"member": "Hf(CF3)Cl3 (Z = Cl)", "PBE0-D3(BJ)": 2.272}, {"member": "Hf(CF3)(NMe2)3 (Z = NMe2, dimethylamido)", "PBE0-D3(BJ)": 2.32}, {"member": "Hf(CF3)(OMe)3 (Z = OMe, methoxo)", "PBE0-D3(BJ)": 2.308}]}]}